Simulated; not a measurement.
{"reaction": "HfCl(OiPr)3 → Hf(OiPr)3 + Cl", "what": "Loss of Cl from chlorotriisopropoxohafnium as a radical, in the gas", "ligands": {"OiPr": "isopropoxo"}, "about": "Each species is calculated as one uncharged molecule in vacuum, in its lowest form found, whatever its form in a real solid, liquid or vapour. Molecules are chosen to fill series, and some have never been made.", "series": ["Loss of Cl from MCl(OiPr)3 as a radical, in the gas", "Loss of X from Hf(OiPr)3X as a radical, in the gas", "Loss of Cl from HfClZ3 as a radical, in the gas", "Loss of Cl from HfClₙ(OiPr)₄₋ₙ as a radical, in the gas"], "method": {"program": "The DFT code, in Gaussian basis sets, with all electrons and scalar relativity (X2C).", "structures": "Shapes, conformers and spins were searched with the learned potential OrbMol-v2. The lowest few of each spin were then relaxed in PBE0-D3(BJ), which also gave the harmonic vibrations. That used x2c-TZVPPall on C and H, and the energies' basis on other atoms.", "energies": "Single points on those structures, each with a search for lower electronic states, in x2c-TZVPPall (quadruple zeta from K on) with added diffuse functions, and with no counterpoise correction. Open shells are unrestricted, and so is a singlet where that lowers it. Each species has the spin that is lowest in ωB97M-V, which is the main method. ωB97M(2) is a double hybrid. Its second-order term can fail badly for a partly filled d shell, above all in the first row.", "thermal_terms": "An ideal gas at 1 bar, of rigid rotors with PBE0-D3(BJ)'s unscaled harmonic vibrations. The entropy of modes under about 100 cm⁻¹ is damped by Grimme's formula. Only one conformer counts, so entropies and free energies of floppy molecules are rough. All the methods share these terms, and the spin–orbit shift.", "charges_and_bond_orders": "Intrinsic charges and spin populations come from the DFT code's own form of intrinsic atomic orbitals, and bond orders are Wiberg–Mayer indices in similar orbitals.", "spin_orbit_coupling": "Its shift is that of self-consistent two-component PBE0, in a triple-zeta basis with spin–orbit core potentials on heavy atoms. A light degenerate radical has its first-order lowering instead, and a free F, Cl or Br atom has its hydride's shift plus that lowering (an atom's from the DFT code's built-in PBE atom)."}, "check_against_measurements": "This reaction counts as unchecked, as the check had too few cases like it. On 30 measured transition metals' bond enthalpies (nearly all to F, Cl or methyl, and none of them to Zr or Hf), ωB97M-V is off by a mean of 18 kJ/mol (4.8%), and passes the marks that were set beforehand.", "check_of_the_search": "Of 139 random reactions that were searched again, with 2.5 times the effort and other random starts, 0 of 263 species and 2 of 32 saddles came out over 4 kJ/mol lower. The largest fall in a barrier was 41 kJ/mol (13%). The reaction enthalpies moved by a mean of 0.1 kJ/mol (0.04%). That leaves out 1 whose repeat hadn't ended.", "products_less_reactants": {"enthalpy_at_298_K_kJ_per_mol": {"ωB97M-V": 529.5, "PBE0-D3(BJ)": 519.8, "r²SCAN-D4": 521.1, "ωB97M(2)": 523.0}, "agreement": "The 4 values agree on its sign. They span 10 kJ/mol, or 2% of ωB97M-V's.", "its_parts_kJ_per_mol": {"ωB97M-V electronic energy": 535.7, "spin–orbit shift": -3.6, "PBE0-D3(BJ) zero-point energy": -4.9, "heating to 298 K": 2.2}, "PBE0-D3(BJ)_entropy_at_298_K_J_per_mol_K": 153, "ωB97M-V_Gibbs_energy_at_1_bar_kJ_per_mol": {"298 K": 484, "500 K": 452, "700 K": 420}, "D3(BJ)_dispersion's_part_of_PBE0's_value_kJ_per_mol": 13.4}, "the_broken_bond_in_PBE0-D3(BJ)": {"ligand": "Cl", "distances_Å": {"Hf–Cl": 2.375}, "bond_order": 0.87, "relaxed_force_constant_N_per_m": 210, "ligand's_intrinsic_charge_e": -0.45, "ligand's_Bader_charge_e": -0.7, "electronic_energy_to_part_the_unrelaxed_fragments_kJ_per_mol": 541, "their_relaxation_afterwards_kJ_per_mol": {"the rest": -16, "the ligand": 0}}, "ceilings_on_the_rate": {"method": "A rough ceiling, as no path was searched: the equilibrium constant, times the rate at which the two products would rejoin if every collision of hard spheres 5 Å across did so, and at most kT/h. A barrier to rejoining, a change of spin or the need to line up makes the real rate lower, perhaps by powers of ten. It's the forward rate alone, in the high-pressure limit, so a small molecule at a reactor's pressure can be far slower, and a surface far faster. The rates aren't checked against measurements, and an error of 10 kJ/mol changes one 8-fold at 300 °C. The methods share their entropies, whose error can be tenfold too, and isn't in the spread.", "200 °C": {"log10_of_the_rate_per_s": {"ωB97M-V": -40.5, "PBE0-D3(BJ)": -39.5, "r²SCAN-D4": -39.6, "ωB97M(2)": -39.8}, "spread_across_methods_in_powers_of_ten": 1.1, "in_ωB97M-V": {"set_by": "the products' parting", "ΔH_kJ_per_mol": 529, "log10_of_the_prefactor_of_exp(−ΔH/RT)_per_s": 17.9}}, "300 °C": {"log10_of_the_rate_per_s": {"ωB97M-V": -30.3, "PBE0-D3(BJ)": -29.5, "r²SCAN-D4": -29.6, "ωB97M(2)": -29.8}, "spread_across_methods_in_powers_of_ten": 0.9, "in_ωB97M-V": {"set_by": "the products' parting", "ΔH_kJ_per_mol": 529, "log10_of_the_prefactor_of_exp(−ΔH/RT)_per_s": 17.9}}, "400 °C": {"log10_of_the_rate_per_s": {"ωB97M-V": -23.2, "PBE0-D3(BJ)": -22.4, "r²SCAN-D4": -22.5, "ωB97M(2)": -22.7}, "spread_across_methods_in_powers_of_ten": 0.8, "in_ωB97M-V": {"set_by": "the products' parting", "ΔH_kJ_per_mol": 529, "log10_of_the_prefactor_of_exp(−ΔH/RT)_per_s": 17.9}}}, "species": [{"species": "HfCl(OiPr)3", "name": "chlorotriisopropoxohafnium", "formula": "C9H21ClHfO3", "spin": "singlet", "starts_relaxed": {"by the learned potential": 48, "by DFT, until clearly higher": 2}, "in_PBE0-D3(BJ)": {"bonds_to_the_centre": [{"ligand": "Cl", "count": 1, "distances_Å": {"Hf–Cl": 2.375}, "bond_order": 0.87, "relaxed_force_constant_N_per_m": 210, "ligand's_intrinsic_charge_e": -0.45}, {"ligand": "OiPr", "count": 3, "distances_Å": {"Hf–O": 1.898}, "bond_order": 1.03, "relaxed_force_constant_N_per_m": 416, "ligand's_intrinsic_charge_e": -0.34}], "angles_degrees": {"Cl–Hf–O": [110], "O–Hf–O": [109]}, "centre's_charge_e": {"intrinsic": 1.47, "Bader": 2.62}, "dipole_moment_D": 4.06, "highest_filled_level_eV": -7.84, "orbital_gap_eV": 7.48, "zero_point_energy_kJ_per_mol": 774.4, "entropy_at_298_K_J_per_mol_K": 649, "strongest_harmonic_infrared_bands_[cm⁻¹,km/mol]": [[1054, 282], [1182, 220], [1203, 815], [1254, 248], [3131, 171]], "atoms_Å": "Hf 0.000 0.000 0.000; Cl 0.766 1.991 1.043; C -1.658 -2.970 2.113; C -0.196 -2.577 2.029; C 0.659 -3.675 1.429; O -0.063 -1.405 1.275; H -1.786 -3.848 2.748; H -2.042 -3.206 1.118; H -2.251 -2.154 2.527; H 0.169 -2.357 3.040; H 1.700 -3.356 1.359; H 0.614 -4.578 2.040; H 0.306 -3.921 0.424; C -3.999 -0.336 -0.253; C -3.023 0.235 -1.263; C -3.000 -0.562 -2.553; O -1.738 0.279 -0.710; H -5.015 -0.330 -0.651; H -3.729 -1.366 -0.009; H -3.984 0.251 0.666; H -3.316 1.268 -1.492; H -2.277 -0.139 -3.252; H -2.717 -1.598 -2.349; H -3.983 -0.561 -3.027; C 2.536 -2.342 -2.045; C 1.905 -1.031 -2.471; C 0.998 -1.195 -3.675; O 1.182 -0.483 -1.405; H 3.169 -2.194 -1.169; H 3.148 -2.756 -2.848; H 1.761 -3.069 -1.791; H 2.702 -0.321 -2.724; H 1.557 -1.573 -4.533; H 0.550 -0.239 -3.950; H 0.194 -1.899 -3.449"}}, {"species": "Hf(OiPr)3", "name": "triisopropoxohafnium", "formula": "C9H21HfO3", "spin": "doublet", "⟨S²⟩_in_ωB97M-V": 0.751, "starts_relaxed": {"by the learned potential": 48, "by DFT, until clearly higher": 2}, "in_PBE0-D3(BJ)": {"bonds_to_the_centre": [{"ligand": "OiPr", "count": 3, "distances_Å": {"Hf–O": 1.911}, "bond_order": 1.01, "relaxed_force_constant_N_per_m": 407, "ligand's_intrinsic_charge_e": -0.37}], "angles_degrees": {"O–Hf–O": [120]}, "centre's_charge_e": {"intrinsic": 1.12, "Bader": 2.06}, "centre's_intrinsic_spin_population": 1.04, "dipole_moment_D": 0.28, "highest_filled_level_eV": -4.39, "orbital_gap_eV": 3.16, "zero_point_energy_kJ_per_mol": 769.6, "entropy_at_298_K_J_per_mol_K": 637, "strongest_harmonic_infrared_bands_[cm⁻¹,km/mol]": [[1055, 364], [1183, 152], [1208, 1169], [3127, 159], [3132, 164]], "atoms_Å": "Hf 0.000 0.000 0.000; C -1.247 0.024 3.854; C -1.376 -1.068 2.810; C -0.688 -2.351 3.237; O -0.847 -0.629 1.593; H -1.699 -0.285 4.799; H -1.743 0.936 3.516; H -0.193 0.251 4.032; H -2.442 -1.278 2.651; H 0.376 -2.168 3.403; H -1.121 -2.735 4.162; H -0.789 -3.114 2.464; C 1.977 -1.314 -3.256; C 1.078 -2.095 -2.316; C 1.806 -3.250 -1.656; O 0.557 -1.242 -1.339; H 2.829 -0.906 -2.706; H 2.356 -1.955 -4.054; H 1.430 -0.485 -3.707; H 0.233 -2.496 -2.891; H 1.138 -3.786 -0.980; H 2.179 -3.952 -2.403; H 2.653 -2.876 -1.077; C 1.065 3.392 -1.903; C 0.721 3.195 -0.439; C -0.431 4.078 0.003; O 0.409 1.854 -0.200; H 1.887 2.736 -2.193; H 1.359 4.425 -2.098; H 0.199 3.155 -2.526; H 1.603 3.443 0.166; H -1.323 3.852 -0.585; H -0.660 3.908 1.055; H -0.185 5.133 -0.133"}}, {"species": "Cl", "name": "chlorine atom", "formula": "Cl", "smiles": "[Cl]", "spin": "doublet", "⟨S²⟩_in_ωB97M-V": 0.752}], "run_times": ["search over shapes, conformers and spins, with the learned potential OrbMol-v2, 2 runs (34 to 35 atoms): 266 to 338 s each on 4 vCPUs (AMD EPYC).", "PBE0-D3(BJ) relaxations and vibrations, in the DFT code, 2 runs (34 to 35 atoms): 690 to 1,012 s each on 16 vCPUs (AMD EPYC).", "single points in four functionals, with PBE0's charges and bond orders, in the DFT code, 2 runs (34 to 35 atoms): 287 to 293 s each on 16 vCPUs (AMD EPYC).", "PBE0-D3(BJ) relaxations and vibrations, in the DFT code (1 atoms): 5 s on 4 vCPUs (Intel Xeon).", "single points in four functionals, with PBE0's charges and bond orders, in the DFT code (1 atoms): 7 s on 4 vCPUs (Intel Xeon).", "PBE0 single points without and with spin–orbit coupling, in the DFT code, 2 runs (34 to 35 atoms): 41 to 145 s each on 16 vCPUs (AMD EPYC).", "PBE0 single points without and with spin–orbit coupling, in the DFT code (2 atoms): 3 s on 4 vCPUs (AMD EPYC).", "PBE0-D3(BJ) single points of the two unrelaxed fragments, in the DFT code (34 atoms): 36 s on 16 vCPUs (AMD EPYC)."]}